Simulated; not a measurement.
{"formula": "VW", "space_group": "P4/nmm", "property": "relaxed structure and formation energy", "method": {"name": "r²SCAN", "program": "our DFT code", "known_error": "On alloys and other crystals with few anions or none in our tests, it missed measured formation enthalpies by 0.05 eV per atom and volumes by 1.5% on average. Its competing phases and elements may have used any of our builds. Put on one zero, their energies agreed within 0.13 meV per atom in nine of ten, but about one magnetic run in fifty ended in another state."}, "notes": ["A learned potential took the relaxation's first steps, and DFT finished it. No distortion of lower symmetry was looked for, except any that an order of spins or orbitals brings, so the crystal may be unstable against one.", "The values with spin–orbit coupling rest on a further run, with no atom moved. All the others leave it out. In our tests on six compounds, our DFT code and VASP differed by 0.01 eV per atom on average in the coupling's effect on the formation energy.", "The hull is built from a list of measured and predicted phases of these elements, in the same method. Most of those were relaxed by a learned potential and then loosely by DFT, which in a few left the potential's cell as it was.", "In our tests the cohesive energies of 22 transition metals missed by 0.4 eV per atom on average, and a compound carries its elements' errors in proportion.", "The states at the Fermi level are averaged over about 0.1 eV.", "The formation energy is relative to bcc V and bcc W."], "structure": {"origin_choice": 2, "cell": {"a": 3.083, "c": 6.12}, "sites": [["V", "2c", 0.25, 0.25, 0.1208], ["W", "2c", 0.25, 0.25, 0.6308]], "relaxed_in": "r²SCAN", "before_relaxation": {"source": "a calculated one from the Alexandria database", "space_group": "P4/nmm", "origin_choice": 2, "cell": {"a": 3.095, "c": 6.169}, "sites": [["V", "2c", 0.25, 0.25, 0.1201], ["W", "2c", 0.25, 0.25, 0.6312]]}}, "values": {"formation_energy_eV_per_atom": -0.064, "energy_above_hull_meV_per_atom": 19, "cohesive_energy_eV_per_atom": 6.38, "band_gap_eV": 0.0, "states_at_fermi_level_per_eV_per_atom": 0.9, "unenhanced_sommerfeld_coefficient_mJ_per_K2_per_mol_of_atoms": 2.12, "density_g_per_cm3": 13.4, "volume_Å3_per_atom": 14.54, "magnetic_order": "none", "formation_energy_with_spin_orbit_eV_per_atom": -0.053, "band_gap_with_spin_orbit_eV": 0.0, "states_at_fermi_level_with_spin_orbit_per_eV_per_atom": 0.88, "dimensions_of_bonding": 3, "is_polar": false, "nearest_neighbours_Å": {"V–V": 2.63, "V–W": 2.66}, "neighbours": {"V": "8 V (4 at 2.63 and 4 at 3.08 Å) and 6 W (4 at 2.66, 1 at 3.00 and 1 at 3.12 Å)", "W": "6 V (4 at 2.66, 1 at 3.00 and 1 at 3.12 Å) and 8 W (4 at 2.70 and 4 at 3.08 Å)"}, "lowest_mixture_of_other_formulas": [{"formula": "V4W5", "space_group": "C2/m", "share_of_atoms": 0.75, "formation_energy_eV_per_atom": -0.09, "structure_is_from": "OQMD"}, {"formula": "V2W", "space_group": "P-3m1", "share_of_atoms": 0.25, "formation_energy_eV_per_atom": -0.06, "structure_is_from": "Alexandria"}], "energy_above_that_mixture_meV_per_atom": 19}, "notes_on_the_results": {"notes": ["Another structure of this formula, one from OQMD in space group Imma, lies 19 meV per atom below the crystal. That structure has a formation energy of −0.083 eV per atom and 14.5 Å³ per atom, and is listed with 4 atoms in its primitive cell. On its own mesh of k-points, that structure's gap is zero in r²SCAN.", "No lower state came from starting with parallel or opposed spins."]}, "run_times": {"relaxation_and_ground_state": ["The learned potential PET-OMat, first guess at the structure, which DFT may not use (4 atoms): 12 s on 4 vCPUs (AMD EPYC).", "Our DFT code, r²SCAN single point, 10 runs: from 6 s (4 atoms, 512 k-points, spin-polarised, light settings) to 29 s (8 atoms, 256 k-points, spin-polarised, light settings) on 4 vCPUs (Intel Xeon), summing to 2.4 min.", "Our DFT code, r²SCAN relaxation (4 atoms, 648 k-points, 5 steps): 11 s on 4 vCPUs (Intel Xeon).", "Our DFT code, r²SCAN relaxation (4 atoms, 3,584 k-points, 5 steps): 11 s on 16 vCPUs (Intel Xeon).", "Our DFT code, r²SCAN single point with band energies (4 atoms, 810 k-points, bands at 325 k-points): 12 s on 4 vCPUs (Intel Xeon).", "Our DFT code, r²SCAN single point with density of states (4 atoms, 2,744 k-points): 18 s on 4 vCPUs (Intel Xeon).", "Our DFT code, r²SCAN+SOC single point with density of states (4 atoms, 2,744 k-points): 8 s on 16 vCPUs (AMD EPYC).", "Together these used 18 vCPU-minutes."]}}